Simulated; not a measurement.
{"formula": "ZrMn3Rh4", "space_group": "Im-3m", "property": "orbital make-up of the electronic states", "method": {"name": "r²SCAN, with Löwdin's projections of the states", "program": "our DFT code", "known_error": "In our tests on 61 crystals, our DFT code and VASP agreed within 0.05 eV on a centre and 1 point on a share nine times in ten, but another choice of orbitals often changes a share by 10 to 60% of itself, and typically moves a centre by 0.1 eV, or by 0.3 for an early metal's d and 0.7 for a metal's p."}, "notes": ["Our DFT code projects the states on free atoms' orbitals, made orthogonal by Löwdin's method, and our own script averages over energy, so counts and shares are approximate.", "A shell's centre is the mean energy of the middle 80% of its filled states, over all its element's atoms, and its marks are the means around their 10% and 90% points. Its count includes its share of the bonds, so a formally empty shell has one too.", "Energies are from the Fermi level, and states are counted down to −12 eV, or −17 for Zr 4d. A shell may have gaps between its marks, so its centre is a mean and needn't be a level. Weight in a distant band can pull a mark far out, and the centre too.", "Densities of states are of both spins, and are converged to about 5%, except beside narrow peaks and in dips. Those at the Fermi level are averaged over about 0.1 eV, so beside a steep edge they take in its tail.", "The rest of the states lies in shells that aren't named, such as most elements' outer s, or in no orbital, as between the atoms. Most metals' empty p shells aren't projected on, so their neighbours' counts and shares take in part of that weight.", "The remaining notes are on the crystal's structure and ground state.", "r²SCAN can give a metal moments that are too large, or that the real one lacks, and can choose the wrong order.", "r²SCAN's large moments on Mn made several metals' volumes over 5% too large in our tests."], "values": {"filled_shells": {"Zr 4d": {"electrons_per_atom": 3.0, "centre_eV": -3.26, "lower_mark_eV": -4.8, "upper_mark_eV": -1.0}, "Mn 3d": {"electrons_per_atom": 5.5, "centre_eV": -2.63, "lower_mark_eV": -4.4, "upper_mark_eV": -0.9}, "Rh 4d": {"electrons_per_atom": 8.4, "centre_eV": -2.55, "lower_mark_eV": -4.4, "upper_mark_eV": -0.9}}, "states_at_the_fermi_level_per_eV_per_atom": 0.45, "mean_states_per_eV_per_atom_in_ranges_from_the_fermi_level": {"−1.5 to 0 eV": 1.12, "−0.3 to 0 eV": 0.66, "0 to 0.3 eV": 0.27, "0 to 1.5 eV": 0.35}, "shares_at_the_fermi_level_percent": {"Rh 4d": 42, "Mn 3d": 28, "Zr 4d": 7, "the rest": 23}, "states_at_the_fermi_level_per_eV_per_atom_of_its_element": {"Zr 4d": 0.25, "Mn 3d": 0.34, "Rh 4d": 0.38}}, "structure": {"cell": {"a": 6.205}, "sites": [["Zr", "2a", 0, 0, 0], ["Mn", "6b", 0, 0.5, 0.5], ["Rh", "8c", 0.25, 0.25, 0.25]], "relaxed_in": "r²SCAN", "starting_structure": "a calculated one from the Alexandria database"}, "ground_state": {"method": "r²SCAN", "program": "our DFT code", "energy_above_hull_meV_per_atom": 0, "magnetic_order": "ferromagnetic"}, "notes_on_the_results": {"notes": ["Within 1.5 eV of the Fermi level the density of states, per eV and atom and averaged over about 0.1 eV, is highest (2.33) at the lower end of that range. Within 1.5 eV of the Fermi level it is lowest (0.12) at +0.55 eV."]}, "run_times": {"this_property": ["Our DFT code, r²SCAN single point with density of states (8 atoms, 8×8×8 k-mesh, 15×15×15 k-mesh for the density of states, spin-polarised): 24 s on 16 vCPUs (AMD EPYC)."]}}